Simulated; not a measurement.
{"formula": "TmCoGa5", "space_group": "P4/mmm", "property": "vacancy", "of": {"defect": "Tm vacancy", "charge": 0}, "method": {"name": "r²SCAN supercell, relaxed in a fixed cell", "program": "our DFT code", "known_error": "In 25 pure metals the vacancy's energy was 0.3 eV from the measured one on average and up to 1.1 eV off; no alloy or metallic compound was checked, and of magnetic compounds only two oxides, whose O vacancies were 0.3 and 0.9 eV too high."}, "notes": ["It is in a supercell of 56 atoms that repeats every 10.7 Å.", "The 4f electrons of Tm are held in the core, so their moments are left out, and their number can't change beside a vacancy.", "In the compound the chemical potential of Tm is at most its element's, and wherever it is lower, the vacancy costs less by as much.", "The remaining notes are on the crystal's structure and ground state.", "Tm is calculated as trivalent, with its 4f electrons held in the core, so their moment and levels are left out. Its PAW file is pslibrary's, regenerated with an added f projector that was set by agreement with VASP."], "caution": "Some of these results are doubtful; see the notes after them.", "values": {"formation_energy_with_its_atom_put_in_its_element_eV": 2.85, "the_same_with_no_atom_moved_eV": 3.4, "element_as": "hcp Tm (space group P6_3/mmc; taken without spin, though weak 5d moments would lower that metal by about 25 meV per atom in r²SCAN with 4f frozen)", "change_of_net_moment_without_4f_moments_muB": 0.0}, "structure": {"cell": {"a": 4.158, "c": 6.7}, "sites": [["Tm", "1a", 0, 0, 0], ["Co", "1b", 0, 0, 0.5], ["Ga", "1c", 0.5, 0.5, 0], ["Ga", "4i", 0, 0.5, 0.3096]], "relaxed_in": "r²SCAN", "starting_structure": "a calculated one from the Materials Project"}, "ground_state": {"method": "r²SCAN", "program": "our DFT code", "energy_above_hull_meV_per_atom": 0, "magnetic_order_without_4f_moments": "none"}, "notes_on_the_results": {"notes": ["The energy with no atom moved is rough, since it adds the gain by relaxing as found on the relaxation's coarser k-points.", "Relaxing moves the nearest atoms: 12 Ga by 0.13 Å inwards on average; 2 Co by 0.03 Å outwards.", "The final run's finer k-points raised the vacancy's energy by 0.08 eV, which is included. A learned potential (PET-OMat) gave DFT its first guess, and found no other low minimum by pushing the atoms around this vacancy."]}, "run_times": {"this_property": ["The learned potential PET-OMat, relaxations of a supercell with a vacancy (55 atoms, 1 defect position): 27 s on 16 vCPUs (Intel Xeon).", "Our DFT code, r²SCAN relaxation in a fixed cell, 2 runs (16 k-points): 24 s (55 atoms, 4 steps) and 25 s (56 atoms, 5 steps) on 16 vCPUs (Intel Xeon).", "Our DFT code, r²SCAN single point, 3 runs (55 atoms): from 22 s (16 k-points, spin-polarised) to 65 s (192 k-points) on 16 vCPUs (Intel Xeon), summing to 2.0 min.", "Our DFT code, r²SCAN single point, 3 runs: from 9 s (7 atoms, 128 k-points) to 56 s (55 atoms, 16 k-points) on 4 vCPUs (Intel Xeon), summing to 97 s.", "Together these used 58 vCPU-minutes.", "Its runs, timed or not, include those on the perfect crystal, but not any shared ones behind its element's energy."]}}